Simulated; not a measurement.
{"formula": "Al2SiO5", "space_group": "Pnnm", "property": "point defect", "of": {"defect": "Al on Si's site"}, "method": {"name": "DD-RSH-CAM supercell at one k-point, with the atoms held where r²SCAN left them after a search in PBEsol, and corrected for its size", "program": "VASP 6.6.1, with our DFT code for the band gap and the permittivities, and pydefect 0.10.1 for the correction", "known_error": "This sort of defect wasn't checked systematically, but donors' levels deeper than 0.1 eV were 0.4 eV from measured ones on average, and anion vacancies' 0.2 eV."}, "notes": ["Charges from +1 to −1 were calculated, in a supercell of 64 atoms whose images lie 9.6 Å apart. There, at one mean-value k-point, away from Γ, VASP relaxed eleven defect structures with PBEsol, and then, with r²SCAN, the best at each charge that the defect held. A relaxation stops, often at its first step in the second functional, once it is predicted to gain under 4 meV more in the first or 8 meV in the second, and that gain is counted. One that runs out of steps may have up to 50 meV left. The size correction (after Kumagai and Oba) uses a static permittivity of 5.4 to 8.6 by axis.", "VASP then ran DD-RSH-CAM on four of the defect's structures and on the perfect cell, with the atoms held. Those are the states that were stable in r²SCAN or might become so, and the hybrid hasn't tested any other charge. The valence-band top is the perfect cell's highest level, moved by r²SCAN's step from its k-point to the true top, and the gap of 9.4 eV is DD-RSH-CAM's by our DFT code. DD-RSH-CAM's share of exact exchange falls from 100% at short range to 38% at long range, which is the inverse of the crystal's electronic permittivity, and is half way between at 0.3 Å.", "This Al has no valence electron left to give once the defect's charge is −1, so at +1 the further holes are on the host's atoms. Only the nearest neighbours are listed, so longer bonds may be left out.", "The remaining notes are on the crystal's structure and ground state.", "The gap in r²SCAN is typically 20 to 30% too narrow, by our tests."], "caution": "Some of these results are doubtful; see the notes after them.", "values": {"host_band_gap_eV": 9.4, "stable_charges": [1, 0, -1], "transition_levels": [{"charges": "+1/0", "above_valence_band_eV": 2.73, "below_conduction_band_eV": 6.66}, {"charges": "0/-1", "above_valence_band_eV": 2.92, "below_conduction_band_eV": 6.48}]}, "structure": {"cell": {"a": 7.791, "b": 7.897, "c": 5.558}, "sites": [["Al", "4e", 0, 0, 0.2418], ["Al", "4g", 0.1297, 0.3612, 0], ["Si", "4g", 0.2462, 0.7484, 0], ["O", "4g", 0.0773, 0.1371, 0], ["O", "4g", 0.1029, 0.5999, 0], ["O", "4g", 0.4247, 0.6376, 0], ["O", "8h", 0.2298, 0.8666, 0.2396]], "relaxed_in": "r²SCAN", "starting_structure": "a measured one from the Crystallography Open Database"}, "ground_state": {"method": "r²SCAN", "program": "our DFT code", "energy_above_hull_meV_per_atom": 0, "magnetic_order": "none"}, "notes_on_the_results": {"notes": ["As the Fermi level rises through the gap, the defect's charge goes from +1 to 0, then −1. (+1/0) lies 2.73 eV above the valence-band top and 6.66 eV below the conduction-band bottom. (0/−1) lies 2.92 eV above the valence-band top and 6.48 eV below the conduction-band bottom.", "Counting from the valence-band top, the study from r²SCAN's energies, in HSE06's gap of 6.8 eV, has (+1/0) unsettled at 0.17 eV; (0/−1) at 2.02 eV. That puts (0/−1) 4.80 eV below HSE06's conduction-band bottom. That study's energy at a charge of 0 isn't plain r²SCAN's, whose self-interaction tends to spread a carrier. The trapped hole's energy is taken from its orbital, as calculated in the same structure without that carrier.", "At a charge of −1, it has 4 O at 1.71 to 1.75 Å, where Si had 4 O at 1.63 Å. At a charge of 0, with one unpaired electron and 81% of the atoms' spin on one O, it has 4 O at 1.74 Å, where Si had 4 O at 1.63 Å. At a charge of +1, it has 4 O at 1.71 to 1.83 Å, where Si had 4 O at 1.63 Å, and lies 0.3 Å off the site, and one O atom has moved 0.8 Å off its site, and two O have formed a bond of 1.53 Å.", "At a charge of +1, DD-RSH-CAM leaves a force of 2.0 eV/Å, net of any in the perfect cell, on an atom, so that state might gain up to some tenths of an eV by relaxing. With self-interaction taken out, the study in r²SCAN traps a hole 2.02 eV from the valence-band top, at a charge of 0. Methods can differ by half an eV or more on such a carrier, even on one structure.", "The charge 0 is stable by only 0.09 eV, which is within this method's error, so it may not be stable at all. In the study in r²SCAN, the last hole at a charge of +1 is bound hardly more deeply, if at all, than one that traps itself in the perfect crystal, which gains 1.17 eV with its self-interaction avoided. So it may belong or pass to the host, and that charge may not be stable. In our tests on nine oxides of Zn, Cd or main-group metals, DD-RSH-CAM's gap was always wider than the measured one, by 0.7 eV on average. So this gap may be too wide, and levels may lie nearer one edge or both than is given.", "Another form of this crystal is 2 meV per atom lower, so this one may be unstable to a distortion that this supercell can't hold."]}, "run_times": {"this_property": ["Our DFT code, r²SCAN DFPT permittivity and Born charges with their ground state (32 atoms, 24 k-points, further k-points of its own for the field's response): 13 s on 16 vCPUs (AMD EPYC).", "Our DFT code, RPA@r²SCAN dielectric matrix at one q-point with its ground state (32 atoms, 2 k-points, 1,427 empty bands, 150 eV screening cutoff): 48 s on 16 vCPUs (AMD EPYC).", "Our DFT code, DD-RSH-CAM single point (32 atoms, 16 k-points): 78 s on 16 vCPUs (AMD EPYC).", "Our DFT code, r²SCAN single point (32 atoms, 24 k-points): 11 s on 4 vCPUs (AMD EPYC).", "Our DFT code, HSE06 single point (32 atoms, 16 k-points): 43 s on 16 vCPUs (AMD EPYC).", "Our DFT code, r²SCAN single point with band energies (32 atoms, 54 k-points, bands at 4 k-points): 16 s on 4 vCPUs (AMD EPYC).", "Our DFT code, r²SCAN DFPT Γ-point phonons, permittivity and Born charges with their ground state (32 atoms, 24 k-points, further k-points of its own for the field's response): 50 s on 16 vCPUs (AMD EPYC).", "pydefect, finite-size charge corrections, 18 runs: 2 to 4 s each on 4 vCPUs (AMD EPYC), summing to 49 s.", "Its runs, timed or not, include those on the perfect crystal, and the semilocal search for the defect's structures."]}}